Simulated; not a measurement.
{"formula": "CuZnSe2", "space_group": "R3m", "property": "electric field gradients and quadrupole couplings", "method": {"name": "r²SCAN", "program": "dft", "known_error": "In our tests on 74 crystals, 83 quadrupole couplings of various elements lay typically 10% from the measured ones, and within 25% four times in five, though small ones can be far off."}, "notes": ["The gradients are for atoms at rest. Vzz is the tensor's principal value of largest size. A coupling is the size of eQVzz/h, for the isotope's tabulated quadrupole moment Q (Stone, IAEA, INDC(NDS)-0833, 2021). A site's number counts its element's sites in the structure's order."], "caution": "Some of these results are doubtful; see the notes after them.", "values": {"sites": {"Cu": {"Vzz_1e21_V_per_m2": -2.67, "asymmetry": 0.0, "Vzz_axis": "along c (towards a neighbouring Se)", "isotope": "63Cu", "quadrupole_coupling_size_MHz": 14.2, "highest_NQR_line_MHz": 7.1}, "Zn": {"Vzz_1e21_V_per_m2": 0.59, "asymmetry": 0.0, "isotope": "67Zn", "quadrupole_coupling_size_MHz": 1.75, "highest_NQR_line_MHz": 0.525}, "Se1": {"Vzz_1e21_V_per_m2": -2.55, "asymmetry": 0.0}, "Se2": {"Vzz_1e21_V_per_m2": 1.33, "asymmetry": 0.0}}}, "structure": {"cell": {"a": 3.913, "c": 19.367}, "sites": [["Cu", "3a", 0, 0, 0], ["Zn", "3a", 0, 0, 0.4973], ["Se", "3a", 0, 0, 0.3713], ["Se", "3a", 0, 0, 0.8757]], "relaxed_in": "r²SCAN", "starting_structure": "a calculated one from the Alexandria database"}, "ground_state": {"method": "r²SCAN", "program": "dft", "energy_above_hull_meV_per_atom": 40, "magnetic_order": "none"}, "notes_on_the_results": {"notes": ["By Löwdin's projections, Cu's d orbitals hold 9.64 electrons, and dxy + dx²−y² − (dxz + dyz)/2 − dz² is −0.06, with z along the axis of Vzz. These counts move charge from anions to cations, so they compare only between sites with like neighbours, and to about 0.03 electron. A positive imbalance makes Vzz more positive, but uneven p orbitals, which aren't counted, often outweigh it.", "At Zn, Se1 and Se2, a coarser mesh of k-points may change the gradient by up to a quarter, or by 0.04 × 10²¹ V/m² where it is small."]}, "run_times": {"this_property": ["r²SCAN single point with electric field gradients, 2 runs (4 atoms): 20 s (5,324 k-points) and 32 s (13,500 k-points) on 16 vCPUs (AMD EPYC).", "r²SCAN single point (4 atoms, 2,916 k-points): 42 s on 4 vCPUs (AMD EPYC).", "Together these used 17 vCPU-minutes."]}}